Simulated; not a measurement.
{"formula": "ScTi3As2", "space_group": "I4mm", "property": "magnetic ground state among collinear orders", "method": {"name": "r²SCAN", "program": "dft", "known_error": "On metals with no moment on V to Ni or in an f shell in our tests, it told rightly whether a magnet has a net moment or is an antiferromagnet in 4 of 7, gave moments to 7 of 18 that have no magnetic order, and made weak magnets' moments several times too large. Its competing phases and elements may have used any of our builds. Put on one zero, their energies agreed within 0.13 meV per atom in nine of ten, but about one magnetic run in fifty ended in another state."}, "notes": ["The moments are spins alone, and a site's is that within a sphere whose radius is about 0.4 of its atom's shortest bond.", "A label such as Ti1 counts that element's sites, in the structure's order."], "caution": "Some of these results are doubtful; see the notes after them.", "values": {"magnetic_order": "antiferromagnetic", "kind_of_order_is_decided_in_this_method": true, "net_moment_μB_per_formula_unit": 0.0, "site_moments_μB": {"Sc": [0.03, -0.03, 0.0], "Ti1": [0.11, -0.11, 0.0], "Ti2": [0.51, -0.51]}, "list_of_orders": [{"order": "the ground state's order (spins opposed in half of the Ti2–Ti2 pairs at 2.64 Å, all of the bridged Ti2–Ti2 pairs at 3.74 Å and half of the Ti2–Ti2 pairs at 7.23 Å)", "energy_meV_per_magnetic_atom": -15.3}, {"order": "spins opposed in half of the Ti2–Ti2 pairs at 2.64 Å, half of the bridged Ti2–Ti2 pairs at 3.74 Å and half of the Ti2–Ti2 pairs at 7.23 Å (0.4 μB on Ti)", "energy_meV_per_magnetic_atom": -11.2}, {"order": "no moments", "energy_meV_per_magnetic_atom": 0}]}, "structure": {"cell": {"a": 3.746, "c": 14.437}, "sites": [["Sc", "2a", 0, 0, 0], ["Ti", "2a", 0, 0, 0.3543], ["Ti", "4b", 0, 0.5, 0.1817], ["As", "2a", 0, 0, 0.5445], ["As", "2a", 0, 0, 0.8148]], "relaxed_in": "r²SCAN", "starting_structure": "a calculated one, made by putting other elements into a structure from the Materials Project or the Crystallography Open Database and relaxing it with the learned potential PET-OMat"}, "ground_state": {"method": "r²SCAN", "program": "dft", "energy_above_hull_meV_per_atom": 14}, "notes_on_the_results": {"notes": ["By their coarse meshes of k-points, the list's energies can be several meV off.", "Spins are opposed in half of the Ti2–Ti2 pairs at 2.65 Å and in half at 3.75 Å. Only some starts reach its moments, and DFT often gives such a metal moments that the real one lacks, so this one's may not be real.", "This is the lowest state found from 11 collinear starts. The list's distances and energies, per magnetic atom, are from rougher runs with fewer k-points, on the structure relaxed from parallel spins. With the two compared states relaxed and with the full k-points, this state lies 16.9 meV per magnetic atom below the state without moments. The list leaves out further states, from +0.9 up. The atoms that count as magnetic here are 2/3 of the Ti.", "In its magnetic order, a distortion shifts atoms by up to 0.01 Å, which is averaged out in the structure that is given."]}}